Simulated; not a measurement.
{"material": "PtSi", "space_group": "Pnma (62)", "method": "Plane-wave PAW DFT in our DFT code, on a perfect, fully ordered crystal, which may really be disordered, or stable only at another pressure or temperature. The main method, r²SCAN, relaxed it at 0 K within its space group, and searched its primitive cell for a lower electronic or magnetic state. Its Fermi surface is in r²SCAN, PBEsol, LAK (the meta-GGA of Lebeda, Aschebrock and Kümmel), HSE06 and r²SCAN with spin–orbit coupling, all from that structure and any moments, with no further search. Spin–orbit coupling is left out unless it's named. The interpolated bands were cut into sheets at a row of energies, for a thermal mean at 295 K, and Chambers's formula was summed over the electrons' semiclassical orbits on them, without magnetic breakdown. Except in any section on phonons, the scattering isn't calculated. Every state is assumed to have either the same mean free path λ or the same relaxation time, whose size then cancels from the weak-field Hall coefficient.", "definitions": "The Hall tensor R is that of E = (R B) × J, and is negative for electrons. Its mean is a third of its trace. The Hall density is 1/|eR|, from that mean, and counts the carriers only for a single round pocket. ρλ is the resistivity times an equal path, and its mean is that of the mean conductivity. The Hall mobility is the size of the mean R over the mean resistivity, so in an anisotropic metal it mixes directions. It's left out where the anisotropy is extreme, or puts it above the mobility for every choice of axes. The ballistic conductance is per area of the named plane. x lies along a, y in the plane of a and b, and z at right angles to both.", "tests": "Our tests, as shares of a Hall tensor's largest component (or of 0.5e-10 m³/C, if that is more), for assumed scattering: in the main method, finer meshes and sheets moved about 4,000 metals' tensors at 0 K by a median 0.3%, about one in 100 by over 10%, and the worst by 56%. Our own sum over the triangles stands in for the orbits where the usual sheets failed, where ρλ differs over tenfold between directions, or where the tensors at 0 and 295 K lie very far apart. In PBEsol, VASP with BoltzTraP2 repeated 131 cells of up to 8 atoms within a median 2.5% for equal paths and 5% for equal times, though a tenth were over about 20% off, and the worst 73%. The finer settings moved the mean transverse magnetoresistance at 100 T nm by a median 0.3% of itself and up to 20%, where it's over 0.001%. HSE06's k-mesh is twice as coarse as the others', and neither it nor the phonons' meshes were tested.", "lab_check": "Our Hall coefficients missed their lab check, which was fixed beforehand for equal paths. In 15 nonmagnetic compounds at room temperature, two of them silicides and none an aluminide, the main method's differed from the measured ones by a median 59%, with one sign wrong, and 5 of 14 elements' signs were wrong too. For equal times the compounds' differed by 57%, with no sign wrong. With the phonons' own scattering they differed by 39%, with no sign wrong, in the 14 that gave a value. Most of the measurements are of films or were read off figures, and three doubtful ones were left out. Other studies of three of our worst misses, which we looked for only afterwards, differ from those used by up to tenfold and lie nearer to ours, so these figures may overstate our errors up to twofold.", "series": ["The Pt–Si system: Hall coefficients", "Crystals in Pnma with 4 Pt and 4 X in the primitive cell: Hall coefficients", "Crystals in Pnma with 4 Si and 4 X in the primitive cell: Hall coefficients"], "doubts": ["Some of these results are doubtful; see the notes after them."], "with_the_phonons'_scattering": {"method": "The linearised Boltzmann equation was solved at 295 K, at each functional's own 0 K lattice and without spin–orbit coupling, with harmonic phonons and their couplings from density-functional perturbation theory. It leaves out thermal expansion, anharmonicity, defects and all other scattering. The mean free path is ρλ over the resistivity, averaged over three axes.", "no_result": {"r²SCAN": "Its harmonic phonons have imaginary modes, of up to 3.6i meV, beside which the scattering has no converged value."}}, "Hall_coefficient_at_295_K_for_assumed_scattering_1e-10_m3_C": {"r²SCAN": {"equal_mean_free_paths": {"field along a": 1.37, "field along b": -4.18, "field along c": 0.551, "mean": -0.754}, "equal_relaxation_times": {"field along a": 2.32, "field along b": -3.78, "field along c": 2.85, "mean": 0.462}}, "PBEsol": {"equal_mean_free_paths": {"field along a": 1.22, "field along b": -3.96, "field along c": 0.51, "mean": -0.746}, "equal_relaxation_times": {"field along a": 2.29, "field along b": -3.64, "field along c": 2.91, "mean": 0.521}}, "LAK": {"equal_mean_free_paths": {"field along a": 1.47, "field along b": -4.28, "field along c": 0.566, "mean": -0.748}, "equal_relaxation_times": {"field along a": 2.37, "field along b": -3.83, "field along c": 2.89, "mean": 0.476}}, "HSE06": {"equal_mean_free_paths": {"field along a": 1.22, "field along b": -4.34, "field along c": 0.643, "mean": -0.825}, "equal_relaxation_times": {"field along a": 2.1, "field along b": -3.9, "field along c": 2.57, "mean": 0.255}}, "r²SCAN with spin–orbit coupling": {"equal_mean_free_paths": {"field along a": 1.72, "field along b": -4.36, "field along c": 0.86, "mean": -0.593}, "equal_relaxation_times": {"field along a": 2.66, "field along b": -3.75, "field along c": 3.25, "mean": 0.72}}}, "its_mean_for_equal_paths": {"sign": "All 5 methods with a value have it negative, though they share that assumption.", "range_across_methods_1e-10_m3_C": 0.232, "as_percent_of_their_mean_size": 32.0, "equal_times_give_the_opposite_sign_in": ["r²SCAN", "PBEsol", "LAK", "HSE06", "r²SCAN with spin–orbit coupling"]}, "by_band_in_r²SCAN_for_equal_paths": {"about": "The bands near the Fermi level, upwards in energy, but for those with next to no part. Two that a screw axis sticks together on a face of the zone count as one.", "bands": [{"percent_of_the_conductivity": 50.5, "part_of_the_mean_Hall_coefficient_1e-10_m3_C": 2.52}, {"percent_of_the_conductivity": 49.5, "part_of_the_mean_Hall_coefficient_1e-10_m3_C": -3.27}]}, "magnetoresistance": {"about": "The rise of the resistivity in a field, in % and to no finer than 0.001, for equal paths. It depends only on the field times the path. A mean is over fields and currents along x, y and z. These values have no lab check.", "transverse_mean": {"r²SCAN": {"100 T nm": 1.4, "1000 T nm": 33.0}, "PBEsol": {"100 T nm": 1.3, "1000 T nm": 33.0}, "LAK": {"100 T nm": 1.4, "1000 T nm": 33.0}, "HSE06": {"100 T nm": 1.4, "1000 T nm": 33.0}, "r²SCAN with spin–orbit coupling": {"100 T nm": 1.6, "1000 T nm": 38.0}}, "longitudinal_mean": {"r²SCAN": {"100 T nm": 0.48, "1000 T nm": 9.9}, "PBEsol": {"100 T nm": 0.47, "1000 T nm": 9.5}, "LAK": {"100 T nm": 0.5, "1000 T nm": 10.0}, "HSE06": {"100 T nm": 0.47, "1000 T nm": 9.7}, "r²SCAN with spin–orbit coupling": {"100 T nm": 0.37, "1000 T nm": 8.7}}, "in_r²SCAN_at_100_T_nm": {"field along x": {"current along x": 0.41, "current along y": 0.84, "current along z": 2.4}, "field along y": {"current along x": 0.56, "current along y": 0.64, "current along z": 0.75}, "field along z": {"current along x": 1.7, "current along y": 2.0, "current along z": 0.41}}}, "Fermi_surface": {"r²SCAN": {"rho_lambda_1e-16_ohm_m2": {"along a": 15.3, "along b": 17.1, "along c": 18.8, "mean": 16.9}, "mean_speed_1e5_m_s": 8.16, "ballistic_conductance_1e15_S_m2": {"(001)": 0.398, "(100)": 0.455, "(010)": 0.429, "(110)": 0.439, "(101)": 0.453, "(011)": 0.437, "(111)": 0.451}}, "PBEsol": {"rho_lambda_1e-16_ohm_m2": {"along a": 15.8, "along b": 16.9, "along c": 18.8, "mean": 17.1}, "mean_speed_1e5_m_s": 7.62, "ballistic_conductance_1e15_S_m2": {"(001)": 0.399, "(100)": 0.443, "(010)": 0.432, "(110)": 0.44, "(101)": 0.446, "(011)": 0.438, "(111)": 0.45}}, "LAK": {"rho_lambda_1e-16_ohm_m2": {"along a": 15.1, "along b": 17.4, "along c": 18.7, "mean": 16.9}, "mean_speed_1e5_m_s": 8.26, "ballistic_conductance_1e15_S_m2": {"(001)": 0.398, "(100)": 0.459, "(010)": 0.426, "(110)": 0.436, "(101)": 0.456, "(011)": 0.435, "(111)": 0.45}}, "HSE06": {"rho_lambda_1e-16_ohm_m2": {"along a": 15.3, "along b": 16.8, "along c": 18.9, "mean": 16.9}, "mean_speed_1e5_m_s": 9.41, "ballistic_conductance_1e15_S_m2": {"(001)": 0.396, "(100)": 0.456, "(010)": 0.437, "(110)": 0.446, "(101)": 0.455, "(011)": 0.44, "(111)": 0.455}}, "r²SCAN with spin–orbit coupling": {"rho_lambda_1e-16_ohm_m2": {"along a": 15.1, "along b": 18.4, "along c": 18.9, "mean": 17.3}, "mean_speed_1e5_m_s": 7.73, "ballistic_conductance_1e15_S_m2": {"(001)": 0.393, "(100)": 0.451, "(010)": 0.401, "(110)": 0.424, "(101)": 0.449, "(011)": 0.417, "(111)": 0.439}}}, "at_0_K": {"Hall_coefficient_1e-10_m3_C": {"r²SCAN": {"equal_mean_free_paths": {"field along a": 1.36, "field along b": -4.2, "field along c": 0.586, "mean": -0.752}, "equal_relaxation_times": {"field along a": 2.31, "field along b": -3.8, "field along c": 2.85, "mean": 0.458}}}, "largest_change_of_a_component_with_finer_meshes_and_sheets_in_r²SCAN": {"equal_mean_free_paths": {"1e-10_m3_C": 0.003, "percent_of_the_largest_component": 0.1}, "equal_relaxation_times": {"1e-10_m3_C": 0.004, "percent_of_the_largest_component": 0.1}}}, "second_code": {"method": "VASP 6.6.1's PBEsol bands on the same structure, interpolated by BoltzTraP2 and summed at 295 K by our own code. That interpolation converges slowly where bands cross, so its values on a coarser mesh are given too.", "Hall_coefficient_1e-10_m3_C_from_7072_distinct_k_points": {"equal_mean_free_paths": {"field along a": 0.939, "field along b": -4.05, "field along c": 0.515, "mean": -0.867}, "equal_relaxation_times": {"field along a": 2.24, "field along b": -3.47, "field along c": 2.83, "mean": 0.531}}, "Hall_coefficient_1e-10_m3_C_from_3120_distinct_k_points": {"equal_mean_free_paths": {"field along a": 0.94, "field along b": -4.02, "field along c": 0.507, "mean": -0.859}, "equal_relaxation_times": {"field along a": 2.26, "field along b": -3.48, "field along c": 2.71, "mean": 0.495}}, "largest_difference_from_dft's_PBEsol_as_percent_of_its_largest_component": {"equal_mean_free_paths": 7.0, "equal_relaxation_times": 4.5}}, "copper_calculated_likewise": {"Hall_coefficient_at_295_K_1e-10_m3_C": {"with_the_phonons'_scattering": {"r²SCAN": -0.399, "PBEsol": -0.389, "RPBE": -0.477}, "equal_mean_free_paths": {"r²SCAN": -0.357, "PBEsol": -0.358, "LAK": -0.35, "HSE06": -0.375}, "equal_relaxation_times": {"r²SCAN": -0.452, "PBEsol": -0.453, "LAK": -0.444, "HSE06": -0.472}}, "transverse_magnetoresistance_at_100_T_nm_percent": {"r²SCAN": 0.027, "PBEsol": 0.027, "LAK": 0.027, "HSE06": 0.028}}, "structure_in_r²SCAN": {"conventional_cell": {"lengths_A": [5.6155, 3.6107, 5.9511], "angles_deg": [90.0, 90.0, 90.0]}, "primitive_vectors_A": [[5.6155, 0.0, 0.0], [0.0, 3.6107, 0.0], [0.0, 0.0, 5.9511]], "fractional_sites": [["Si", 0.1777, 0.25, 0.5824], ["Si", 0.8223, 0.75, 0.4176], ["Si", 0.6777, 0.25, 0.9176], ["Si", 0.3223, 0.75, 0.0824], ["Pt", 0.9931, 0.25, 0.1937], ["Pt", 0.0069, 0.75, 0.8063], ["Pt", 0.4931, 0.25, 0.3063], ["Pt", 0.5069, 0.75, 0.6937]]}, "notes_on_the_results": {"doubts": ["Its lattice has imaginary harmonic phonons at 295 K in r²SCAN, of up to 3.6i meV. Whether the real crystal keeps this structure wasn't calculated. In r²SCAN the program warned that its phonons hadn't converged with their meshes.", "The mean Hall coefficient's sign depends on the scattering: r²SCAN's for equal paths is the opposite of that for equal times, and so may be wrong.", "In r²SCAN its bands' parts of the mean Hall coefficient for equal paths nearly cancel, so unequal scattering could change even its sign."]}, "run_times": ["r²SCAN relaxation of the crystal, with a search for lower electronic states, in our DFT code (8 atoms): 134 s on 16 vCPUs (AMD EPYC).", "r²SCAN Fermi sheets at 295 K, with their orbits in a magnetic field, in our DFT code (8 atoms): 171 s on 16 vCPUs (Intel Xeon).", "r²SCAN Fermi sheets at 0 K, with their orbits in a magnetic field, in our DFT code, 2 runs (8 atoms): 59 to 151 s each on 16 vCPUs (AMD EPYC, Intel Xeon).", "PBEsol Fermi sheets at 295 K, with their orbits in a magnetic field, in our DFT code (8 atoms): 94 s on 16 vCPUs (AMD EPYC).", "LAK Fermi sheets at 295 K, with their orbits in a magnetic field, in our DFT code (8 atoms): 150 s on 16 vCPUs (AMD EPYC).", "HSE06 Fermi sheets at 295 K, with their orbits in a magnetic field, in our DFT code (8 atoms): 133 s on 16 vCPUs (AMD EPYC).", "r²SCAN with spin–orbit coupling Fermi sheets at 295 K, with their orbits in a magnetic field, in our DFT code (8 atoms): 200 s on 16 vCPUs (AMD EPYC).", "r²SCAN phonons and their Hall coefficient, in our DFT code (8 atoms): 2,166 s on 32 vCPUs (Intel Xeon)."]}